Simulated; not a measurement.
{"formula": "RbO3", "space_group": "P2_1/c", "property": "magnetic ground state among collinear orders", "method": {"name": "r²SCAN", "program": "dft", "known_error": "On insulators without a U in our tests, it told rightly whether a magnet has a net moment or is an antiferromagnet in 124 of 135, missed measured ordered moments by 0.4 μB on average, and gave an order to 9 of 22 that really have none. Its competing phases and elements may have used one too. Put on one zero, their energies agreed within 0.13 meV per atom in nine of ten, but about one magnetic run in fifty ended in another state."}, "notes": ["The moments are spins alone, and a site's is that within a sphere whose radius is about 0.4 of its atom's shortest bond.", "A label such as O1 counts that element's sites, in the structure's order."], "caution": "Some of these results are doubtful; see the notes after them.", "values": {"magnetic_order": "antiferromagnetic", "kind_of_order_is_decided_in_this_method": true, "net_moment_μB_per_formula_unit": 0.0, "site_moments_μB": {"O1": [0.19, -0.19], "O2": [0.29, -0.29], "O3": [0.18, -0.18]}, "list_of_orders": [{"order": "spins opposed in all of the O1–O2 pairs at 2.97 Å, all of the O2–O3 pairs at 3.09 Å and all of the O2–O2 pairs at 3.43 Å", "energy_meV_per_magnetic_atom": -0.7}, {"order": "the ground state's order (spins opposed in all of the O1–O2 pairs at 2.97 Å, none of the O2–O3 pairs at 3.09 Å and all of the O2–O2 pairs at 3.43 Å)", "energy_meV_per_magnetic_atom": -0.6}, {"order": "spins opposed in all of the O1–O2 pairs at 2.97 Å, none of the O2–O3 pairs at 3.09 Å and none of the O2–O2 pairs at 3.43 Å", "energy_meV_per_magnetic_atom": -0.6}, {"order": "parallel spins", "energy_meV_per_magnetic_atom": 0}]}, "structure": {"cell": {"a": 6.426, "b": 5.964, "c": 8.756, "beta": 122.49}, "sites": [["Rb", "4e", 0.2267, 0.2443, 0.0851], ["O", "4e", 0.0955, 0.5627, 0.7901], ["O", "4e", 0.2828, 0.7057, 0.8885], ["O", "4e", 0.3201, 0.7493, 0.5525]], "relaxed_in": "r²SCAN", "starting_structure": "a calculated one from the Materials Project"}, "ground_state": {"method": "r²SCAN", "program": "dft", "energy_above_hull_meV_per_atom": 42}, "notes_on_the_results": {"notes": ["By their coarse meshes of k-points, the list's energies can be several meV off.", "Spins are parallel out to 2.25 Å, and opposed in all of the O1–O2 pairs at 2.97 Å and in none of the O2–O3 pairs at 3.09 Å. The spins form (100) layers 1.0 to 2.2 Å apart, two up and two down.", "This is the lowest state found from 14 collinear starts. The list's distances and energies, per O, are from rougher runs with fewer k-points, on the structure relaxed from parallel spins. With the full k-points, and relaxed only where that promised a gain, this state lies 0.6 meV per O below parallel spins. Relaxing this order promised next to no gain, so its structure is the one to which the parallel start relaxed. The order that is lowest in the list has no final run to set against this one, so the pattern of the opposed spins is in doubt. The list leaves out further states, from −0.6 up.", "Where a spin is spread over several atoms, as here, the gap in r²SCAN was typically about half of HSE06's in our tests."]}}